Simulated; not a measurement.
{"formula": "K3AlF6", "space_group": "Fm-3m", "property": "Seebeck coefficient against doping and temperature", "of": {"carriers": "holes"}, "method": {"name": "Boltzmann equation at a constant relaxation time, on HSE06's bands with spin–orbit coupling, as our own script fitted them to its levels and r²SCAN's", "program": "The DFT code and BoltzTraP2 26.3.1", "known_error": "In our only tests with gaps over 1 eV in r²SCAN, on three oxides and TiCoSb, whose gaps reach 2.2 eV, it fell short of all 14 measured coefficients, typically by a third."}, "notes": ["BoltzTraP2 interpolated the bands from 36 k-points that symmetry leaves distinct, and misses further points near the edges by about 1 meV.", "Each mass is that of one parabolic band with as many holes and the same conductivity or Seebeck coefficient.", "While one sign of carrier conducts, the coefficient depends on how the relaxation time changes with energy, and not on its length. The second set of values has scattering in proportion to the density of states, which in doped crystals missed measurements by more, nearly always falling short, and sometimes had the wrong sign.", "Doping only moves the Fermi level in the static crystal's bands, which is crude at 10²¹ per cm³. Phonon drag and polarons are left out, and whether the crystal can be so doped or so heated isn't calculated.", "The remaining notes are on the crystal's structure and ground state.", "A real form can lie above another if it is made at high pressure or temperature. DFT can also misrank two forms, as r²SCAN puts rutile above anatase, and hcp Co above bcc.", "The gap of a halide in r²SCAN is typically 25 to 35% too narrow, by our tests."], "caution": "Some of these results are doubtful; see the notes after them.", "structure": {"cell": {"a": 8.546}, "sites": [["K", "4a", 0, 0, 0], ["K", "8c", 0.25, 0.25, 0.25], ["Al", "4b", 0.5, 0.5, 0.5], ["F", "24e", 0.2885, 0, 0]], "relaxed_in": "r²SCAN", "starting_structure": "a calculated one from the Materials Project"}, "values": {"net_doping_per_cm3": [1e+18, 1e+19, 1e+20, 1e+21], "seebeck_coefficient_microvolt_per_K": {"300 K": [849, 651, 452, 254], "600 K": [892, 694, 496, 296], "900 K": [908, 709, 511, 311]}, "seebeck_coefficient_with_scattering_by_density_of_states_microvolt_per_K": {"300 K": [816, 618, 420, 226], "600 K": [884, 686, 488, 290], "900 K": [910, 711, 513, 314]}, "conductivity_over_relaxation_time_1e18_per_ohm_m_s": {"300 K": [0.003, 0.03, 0.3, 2.9], "600 K": [0.0021, 0.021, 0.2, 2.0], "900 K": [0.0015, 0.015, 0.15, 1.5]}, "fermi_level_below_the_valence_band_top_eV": {"300 K": [-0.2, -0.14, -0.08, -0.02], "600 K": [-0.45, -0.33, -0.21, -0.09], "900 K": [-0.71, -0.53, -0.35, -0.17]}, "conductivity_mass_in_electron_masses": {"300 K": [9.4, 9.4, 9.4, 9.7], "600 K": [14, 14, 14, 14], "900 K": [18, 18, 18, 19]}, "seebeck_mass_in_electron_masses": {"300 K": [16, 16, 16, 15], "600 K": [11, 11, 11, 11], "900 K": [8.2, 8.2, 8.2, 8.0]}, "highest_power_factor_over_relaxation_time_1e10_W_per_m_K2_s": {"300 K": 19, "600 K": 18, "900 K": 15}, "doping_at_that_power_factor_per_cm3": {"300 K": 1e+21, "600 K": 1e+21, "900 K": 1e+21}, "seebeck_coefficient_at_that_power_factor_microvolt_per_K": {"300 K": 254, "600 K": 296, "900 K": 311}, "gap_of_these_bands_eV": 8.7}, "ground_state": {"method": "r²SCAN", "program": "dft", "energy_above_hull_meV_per_atom": 18, "magnetic_order": "none"}, "notes_on_the_results": {"notes": ["The holes are so heavy that they may hop rather than move in bands, which the calculation assumes.", "The bands are r²SCAN's, corrected by a fit to HSE06's own levels at 36 k-points. Near the edges the fit misses a point that is left out of it by about 1 meV, on average.", "The bands have a gap of 8.70 eV, against a gap of 7.41 eV in r²SCAN with spin–orbit coupling.", "Within 0.3 eV of their top, the valence bands have maxima at Γ (one valley, shared by 2 bands) and at Γ (one valley, 0.04 eV lower).", "The highest power factor is sought among the dopings of 10¹⁷ to 10²¹ per cm³ that give the coefficient the carriers' own sign, and leave the Fermi level within 0.5 eV of the gap. At 300, 600 and 900 K it is still rising at one of those limits.", "The remaining notes are on the crystal's structure and ground state.", "The crystal lies 18 meV per atom above another structure of this formula, one from the Materials Project in space group I4/m."]}, "run_times": {"this_property": ["r²SCAN+SOC single point with band energies, 3 runs (10 atoms, 4×4×4 k-mesh): from 11 s (bands at 4 k-points) to 15 s (bands at 16 k-points) on 4 vCPUs (Intel Xeon), summing to 40 s.", "r²SCAN+SOC single point with band energies (10 atoms, 4×4×4 k-mesh, bands at 38 k-points): 16 s on 16 vCPUs (Intel Xeon).", "Gaussian-process model of a hybrid's correction to the bands, 3 runs: 1 s each on 4 vCPUs (Intel Xeon), summing to 3 s.", "HSE06+SOC single point with band energies, 2 runs (10 atoms, 3×3×3 k-mesh, light settings): 33 s (bands at 4 k-points) and 82 s (bands at 28 k-points) on 16 vCPUs (Intel Xeon).", "BoltzTraP2, band interpolation and Boltzmann transport (10 atoms, 12 bands, 36 irreducible k-points): 6 s on 4 vCPUs (Intel Xeon).", "BoltzTraP2, band interpolation and search for valleys (10 atoms, 12 bands, 36 irreducible k-points): 2 s on 4 vCPUs (Intel Xeon).", "Together these used 38 vCPU-minutes."]}}